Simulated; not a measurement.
{"formula": "GdWB4", "space_group": "Pbam", "property": "Bader charges", "method": {"name": "r²SCAN, with Bader's analysis of the density", "program": "our DFT code", "known_error": "In our tests on over 100 crystals, our DFT code's and VASP's mean charges of an element differed by 0.01 e in the median, and by about 0.3 e at most, in perchlorates, where our DFT code's match a calculation with all the electrons."}, "notes": ["Sites are numbered by element in the order of the structure's list, and are given only where an element's atoms differ by 0.05 e or more.", "A Bader charge is not an oxidation state: in a salt it's usually smaller, and in an alloy it also counts how the atoms share the space.", "Our own script averages the atoms' charges, and gives any maximum of the density on a bond between two like atoms of a non-metal or metalloid to those atoms.", "The values leave out spin–orbit coupling.", "The remaining notes are on the crystal's structure and ground state.", "In an intermetallic compound, boride, carbide or silicide of a transition metal, the gap in r²SCAN can be too wide as well as too narrow.", "r²SCAN can choose the wrong magnetic order, or give one to a crystal that really has none."], "caution": "The crystal's structure or ground state is in some doubt; see the notes after the results.", "values": {"mean_charges_e": {"Gd": 1.62, "W": 0.81, "B": -0.61}, "charges_of_unlike_sites_e": {"B1": -0.58, "B2": -0.65, "B3": -0.56, "B4": -0.64}, "mean_basin_volumes_Å3": {"Gd": 14.5, "W": 13.8, "B": 9.0}}, "structure": {"cell": {"a": 6.051, "b": 11.701, "c": 3.639}, "sites": [["Gd", "4g", 0.1267, 0.1497, 0], ["W", "4g", 0.1291, 0.4163, 0], ["B", "4h", 0.0244, 0.6923, 0.5], ["B", "4h", 0.1133, 0.5469, 0.5], ["B", "4h", 0.135, 0.9679, 0.5], ["B", "4h", 0.2153, 0.8143, 0.5]], "relaxed_in": "r²SCAN", "starting_structure": "a calculated one from the Open Quantum Materials Database"}, "ground_state": {"method": "r²SCAN", "program": "our DFT code", "energy_above_hull_meV_per_atom": 0, "magnetic_order": "ferromagnetic", "kind_of_order_is_decided_in_this_method": false}, "notes_on_the_results": {"notes": ["The remaining notes are on the crystal's structure and ground state.", "The magnetic order is undecided, since the lowest states are too close to rank with confidence.", "The gap depends on the order: in r²SCAN and on the same k-points, another state, with opposed spins and no net moment, has a gap that is 0.17 eV wider."]}, "run_times": {"this_property": ["Our DFT code, r²SCAN single point with Bader charges (24 atoms, 144 k-points, spin-polarised): 47 s on 16 vCPUs (AMD EPYC)."]}}